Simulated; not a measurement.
{"formula": "BaFeH2P3O11", "space_group": "P1", "property": "electric field gradients and quadrupole couplings", "method": {"name": "r²SCAN+U (U = 2.5 eV on Fe)", "program": "dft", "known_error": "In our tests on 74 crystals, none a known magnet or with a U, 83 quadrupole couplings lay typically 10% from the measured ones, but small ones can be far off, and in four salts with nearly degenerate d orbitals Fe's Mössbauer splittings were mostly 1.6 to 3 times too large."}, "notes": ["The gradients are for atoms at rest. Vzz is the tensor's principal value of largest size. A coupling is the size of eQVzz/h, for the isotope's tabulated quadrupole moment Q (Stone, IAEA, INDC(NDS)-0833, 2021). A site's number counts its element's sites in the structure's order.", "The gradients are those of the magnetic state, whose order, uneven filling of the orbitals or slight distortion can give a site a gradient or an asymmetry that the structure's symmetry forbids. Where it makes a site's atoms differ, the largest is given. An NQR line leaves out the hyperfine field of that order, which would split it.", "Our tests had no ²H. Where water or a CH₃, NH₃ or NH₄ group turns, a measured coupling is an average, and can be far smaller.", "The remaining notes are on the crystal's structure and ground state.", "In our tests on oxides, the gap in r²SCAN with a U missed measured ones by 0.5 eV on average, and was about as often too wide as too narrow.", "r²SCAN+U can choose the wrong magnetic order, or give one to a crystal that really has none."], "caution": "Some of these results are doubtful; see the notes after them.", "values": {"sites": {"Ba1": {"Vzz_1e21_V_per_m2": -6.49, "asymmetry": 0.08, "isotope": "137Ba", "quadrupole_coupling_size_MHz": 37.1, "highest_NQR_line_MHz": 18.5}, "Ba2": {"Vzz_1e21_V_per_m2": -6.85, "asymmetry": 0.41, "isotope": "137Ba", "quadrupole_coupling_size_MHz": 39.1, "highest_NQR_line_MHz": 20.1}, "Fe1": {"Vzz_1e21_V_per_m2": 2.63, "asymmetry": 0.61}, "Fe2": {"Vzz_1e21_V_per_m2": 3.23, "asymmetry": 0.86}, "H1": {"Vzz_1e21_V_per_m2": 3.14, "asymmetry": 0.11, "isotope": "2H", "quadrupole_coupling_size_MHz": 0.217, "highest_NQR_line_MHz": 0.169}, "H2": {"Vzz_1e21_V_per_m2": 3.09, "asymmetry": 0.1, "isotope": "2H", "quadrupole_coupling_size_MHz": 0.214, "highest_NQR_line_MHz": 0.166}, "H3": {"Vzz_1e21_V_per_m2": 1.01, "asymmetry": 0.36, "isotope": "2H", "quadrupole_coupling_size_MHz": 0.07, "highest_NQR_line_MHz": 0.059}, "H4": {"Vzz_1e21_V_per_m2": 0.95, "asymmetry": 0.43, "isotope": "2H", "quadrupole_coupling_size_MHz": 0.065, "highest_NQR_line_MHz": 0.056}, "P1": {"Vzz_1e21_V_per_m2": 5.65, "asymmetry": 0.57}, "P2": {"Vzz_1e21_V_per_m2": 3.21, "asymmetry": 0.57}, "P3": {"Vzz_1e21_V_per_m2": 3.74, "asymmetry": 0.89}, "P4": {"Vzz_1e21_V_per_m2": 4.37, "asymmetry": 0.47}, "P5": {"Vzz_1e21_V_per_m2": 3.24, "asymmetry": 0.27}, "P6": {"Vzz_1e21_V_per_m2": 6.05, "asymmetry": 0.54}, "O1": {"Vzz_1e21_V_per_m2": 10.6, "asymmetry": 0.04, "Vzz_axis": "towards a neighbouring P", "isotope": "17O", "quadrupole_coupling_size_MHz": 6.56, "highest_NQR_line_MHz": 1.97}, "O2": {"Vzz_1e21_V_per_m2": 8.55, "asymmetry": 0.43, "Vzz_axis": "towards a neighbouring P", "isotope": "17O", "quadrupole_coupling_size_MHz": 5.29, "highest_NQR_line_MHz": 1.53}, "O3": {"Vzz_1e21_V_per_m2": 12.3, "asymmetry": 0.94, "Vzz_axis": "at 30° to the line to its nearest atom, an H", "isotope": "17O", "quadrupole_coupling_size_MHz": 7.59, "highest_NQR_line_MHz": 2.03}, "O4": {"Vzz_1e21_V_per_m2": 7.64, "asymmetry": 0.35, "Vzz_axis": "towards a neighbouring P", "isotope": "17O", "quadrupole_coupling_size_MHz": 4.73, "highest_NQR_line_MHz": 1.39}, "O5": {"Vzz_1e21_V_per_m2": 7.64, "asymmetry": 0.34, "Vzz_axis": "towards a neighbouring P", "isotope": "17O", "quadrupole_coupling_size_MHz": 4.73, "highest_NQR_line_MHz": 1.39}, "O6": {"Vzz_1e21_V_per_m2": 8.6, "asymmetry": 0.44, "Vzz_axis": "towards a neighbouring P", "isotope": "17O", "quadrupole_coupling_size_MHz": 5.32, "highest_NQR_line_MHz": 1.54}, "O7": {"Vzz_1e21_V_per_m2": 12.5, "asymmetry": 0.9, "Vzz_axis": "at 30° to the line to its nearest atom, an H", "isotope": "17O", "quadrupole_coupling_size_MHz": 7.72, "highest_NQR_line_MHz": 2.07}, "O8": {"Vzz_1e21_V_per_m2": 10.5, "asymmetry": 0.06, "Vzz_axis": "towards a neighbouring P", "isotope": "17O", "quadrupole_coupling_size_MHz": 6.51, "highest_NQR_line_MHz": 1.95}, "O9": {"Vzz_1e21_V_per_m2": 8.6, "asymmetry": 0.46, "Vzz_axis": "towards a neighbouring P", "isotope": "17O", "quadrupole_coupling_size_MHz": 5.33, "highest_NQR_line_MHz": 1.54}, "O10": {"Vzz_1e21_V_per_m2": 8.55, "asymmetry": 0.51, "Vzz_axis": "towards a neighbouring P", "isotope": "17O", "quadrupole_coupling_size_MHz": 5.29, "highest_NQR_line_MHz": 1.52}, "O11": {"Vzz_1e21_V_per_m2": 10.7, "asymmetry": 0.65, "Vzz_axis": "at 39° to the line to its nearest atom, an H", "isotope": "17O", "quadrupole_coupling_size_MHz": 6.64, "highest_NQR_line_MHz": 1.86}, "O12": {"Vzz_1e21_V_per_m2": 8.72, "asymmetry": 0.47, "Vzz_axis": "towards a neighbouring P", "isotope": "17O", "quadrupole_coupling_size_MHz": 5.4, "highest_NQR_line_MHz": 1.56}, "O13": {"Vzz_1e21_V_per_m2": 12.9, "asymmetry": 0.57, "Vzz_axis": "at 28° to its shortest bond (to P)", "isotope": "17O", "quadrupole_coupling_size_MHz": 7.96, "highest_NQR_line_MHz": 2.26}, "O14": {"Vzz_1e21_V_per_m2": 9.45, "asymmetry": 0.47, "Vzz_axis": "towards a neighbouring P", "isotope": "17O", "quadrupole_coupling_size_MHz": 5.85, "highest_NQR_line_MHz": 1.69}, "O15": {"Vzz_1e21_V_per_m2": 9.7, "asymmetry": 0.77, "Vzz_axis": "at 45° to the line to its nearest atom, an H", "isotope": "17O", "quadrupole_coupling_size_MHz": 6.0, "highest_NQR_line_MHz": 1.65}, "O16": {"Vzz_1e21_V_per_m2": 8.33, "asymmetry": 0.54, "Vzz_axis": "towards a neighbouring P", "isotope": "17O", "quadrupole_coupling_size_MHz": 5.16, "highest_NQR_line_MHz": 1.47}, "O17": {"Vzz_1e21_V_per_m2": 9.74, "asymmetry": 0.44, "Vzz_axis": "towards a neighbouring P", "isotope": "17O", "quadrupole_coupling_size_MHz": 6.03, "highest_NQR_line_MHz": 1.75}, "O18": {"Vzz_1e21_V_per_m2": 12.9, "asymmetry": 0.54, "Vzz_axis": "at 28° to its shortest bond (to P)", "isotope": "17O", "quadrupole_coupling_size_MHz": 8.01, "highest_NQR_line_MHz": 2.28}, "O19": {"Vzz_1e21_V_per_m2": 9.51, "asymmetry": 0.4, "Vzz_axis": "towards a neighbouring P", "isotope": "17O", "quadrupole_coupling_size_MHz": 5.89, "highest_NQR_line_MHz": 1.71}, "O20": {"Vzz_1e21_V_per_m2": 8.73, "asymmetry": 0.5, "Vzz_axis": "towards a neighbouring P", "isotope": "17O", "quadrupole_coupling_size_MHz": 5.4, "highest_NQR_line_MHz": 1.55}, "O21": {"Vzz_1e21_V_per_m2": 8.67, "asymmetry": 0.5, "Vzz_axis": "towards a neighbouring P", "isotope": "17O", "quadrupole_coupling_size_MHz": 5.37, "highest_NQR_line_MHz": 1.54}, "O22": {"Vzz_1e21_V_per_m2": 8.74, "asymmetry": 0.45, "Vzz_axis": "towards a neighbouring P", "isotope": "17O", "quadrupole_coupling_size_MHz": 5.41, "highest_NQR_line_MHz": 1.57}}}, "structure": {"cell": {"a": 6.89, "b": 7.667, "c": 8.702, "alpha": 106.69, "beta": 101.46, "gamma": 96.43}, "sites": [["Ba", "1a", 0.0057, 0.0063, -0.0015], ["Ba", "1a", 0.3317, 0.6556, 0.3201], ["Fe", "1a", 0.1644, 0.3294, 0.658], ["Fe", "1a", 0.6706, 0.3324, 0.165], ["H", "1a", 0.0146, 0.8863, 0.4987], ["H", "1a", 0.323, 0.7731, 0.8212], ["H", "1a", 0.6551, 0.8409, 0.6615], ["H", "1a", 0.6663, 0.8251, 0.147], ["P", "1a", 0.376, 0.1834, 0.359], ["P", "1a", 0.4513, 0.0313, 0.7866], ["P", "1a", 0.569, 0.5723, 0.9302], ["P", "1a", 0.7637, 0.0817, 0.3884], ["P", "1a", 0.8847, 0.634, 0.5392], ["P", "1a", 0.9602, 0.4771, 0.9617], ["O", "1a", 0.0016, 0.5008, 0.5979], ["O", "1a", 0.0416, 0.3256, 0.8515], ["O", "1a", 0.0416, 0.7593, 0.484], ["O", "1a", 0.0831, 0.6675, 0.0149], ["O", "1a", 0.2519, 0.9932, 0.3043], ["O", "1a", 0.2937, 0.3343, 0.4693], ["O", "1a", 0.2971, 0.9009, 0.8382], ["O", "1a", 0.3334, 0.1608, 0.725], ["O", "1a", 0.3902, 0.5553, 0.7919], ["O", "1a", 0.4056, 0.2404, 0.2068], ["O", "1a", 0.5195, 0.9013, 0.6428], ["O", "1a", 0.5176, 0.4898, 0.0596], ["O", "1a", 0.5997, 0.1865, 0.4642], ["O", "1a", 0.6273, 0.1275, 0.9349], ["O", "1a", 0.6668, 0.7787, 0.0155], ["O", "1a", 0.6665, 0.8792, 0.305], ["O", "1a", 0.7111, 0.5336, 0.3873], ["O", "1a", 0.7356, 0.474, 0.8558], ["O", "1a", 0.8155, 0.7639, 0.6781], ["O", "1a", 0.8174, 0.1679, 0.2604], ["O", "1a", 0.9306, 0.4216, 0.1143], ["O", "1a", 0.9449, 0.1048, 0.528]], "relaxed_in": "r²SCAN+U (U = 2.5 eV on Fe)", "starting_structure": "a calculated one from the Materials Project"}, "ground_state": {"method": "r²SCAN+U", "program": "dft", "energy_above_hull_meV_per_atom": 0, "magnetic_order": "ferrimagnetic"}, "notes_on_the_results": {"notes": ["By Löwdin's projections, O13's p orbital along the axis of Vzz holds 1.47 electrons, and the two across it 1.80 each on average; O18's p orbital along the axis of Vzz holds 1.47 electrons, and the two across it 1.79 each on average; O7's p orbital along the axis of Vzz holds 1.47 electrons, and the two across it 1.79 each on average. These counts move charge from anions to cations, so they compare only between sites with like neighbours, and to about 0.03 electron. In our tests such counts followed large changes of a gradient, but not always those of about 10%.", "Where the asymmetry is near 1, Vzz's sign and axis say little.", "The remaining notes are on the crystal's structure and ground state.", "Its opposed Fe moments are equal, as in an antiferromagnet, and it counts as ferrimagnetic only because no symmetry relates their sites."]}, "run_times": {"this_property": ["r²SCAN+U single point with electric field gradients (36 atoms, 112 k-points, spin-polarised): 4.0 min on 16 vCPUs (Intel Xeon).", "r²SCAN+U single point (36 atoms, 112 k-points, spin-polarised): 92 s on 16 vCPUs (AMD EPYC).", "Together these used 88 vCPU-minutes."]}}